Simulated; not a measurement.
{"formula": "Au2NpBr6", "space_group": "C2/c", "property": "Mössbauer parameters", "of": {"nucleus": "237Np"}, "method": {"name": "r²SCAN+rVV10", "program": "dft", "known_error": "In our tests its isomer shifts missed 6 measured ones by 6 mm/s on average, of a range of 92."}, "notes": ["The parameters are for atoms at rest. They are calculated with harder PAW data than usual. Velocities are for the γ ray of 59.54 keV. The coupling is eQVzz, for the ground level's tabulated quadrupole moment Q of +3886 mb (Stone, IAEA, INDC(NDS)-0833, 2021).", "The isomer shift is against NpAl₂, from the density at the nucleus by a straight line that is fitted to the measured shifts of 6 sites. So few sites, of which only one is in a metal, make the known error itself unsure. The one of Np(VI) was missed by 16 mm/s when it was left out of the fit. We haven't compared this nucleus's calculated couplings with measured ones.", "Spin–orbit coupling is left out, which can move the gradients at and beside Au and Np. In our tests it moved some heavy elements' by next to nothing, and Bi's in Bi₂Se₃ by over half.", "The gradients are those of the magnetic state, whose order, uneven filling of the orbitals or slight distortion can give a site a gradient or an asymmetry that the structure's symmetry forbids.", "The remaining notes are on the crystal's structure and ground state.", "A partly filled 5f shell has several states in r²SCAN, and a calculation can end in one that is up to 0.1 eV per atom above the lowest, with another gap and another ranking of the magnetic orders.", "The ground state's moments on neptunium are the spins alone, without the orbital moments that spin–orbit coupling brings. The real moments on neptunium, and their order, may be quite different, or they may vanish.", "r²SCAN puts the filled 5f levels of neptunium too high and the empty ones too low, so the real gap may be much wider than r²SCAN's, as it was by 1.5 to 2 eV in our tests of three dioxides.", "r²SCAN+rVV10 can choose the wrong magnetic order, or give one to a crystal that really has none."], "caution": "The crystal's structure or ground state is in some doubt; see the notes after the results.", "structure": {"cell": {"a": 13.136, "b": 12.826, "c": 6.894, "beta": 98.01}, "sites": [["Au", "8f", 0.1118, 0.002, 0.333], ["Np", "4e", 0, 0.4026, 0.25], ["Br", "8f", 0.1212, 0.4318, 0.6195], ["Br", "8f", 0.124, 0.1329, 0.59], ["Br", "8f", 0.1258, 0.2673, 0.1156]], "relaxed_in": "r²SCAN+rVV10", "starting_structure": "a calculated one from the Alexandria database"}, "values": {"sites": {"Np": {"isomer_shift_mm_per_s": -1, "quadrupole_coupling_mm_per_s": null}}}, "ground_state": {"method": "r²SCAN+rVV10", "program": "dft", "energy_above_hull_meV_per_atom": 57, "magnetic_order": "ferromagnetic", "kind_of_order_is_decided_in_this_method": false}, "notes_on_the_results": {"notes": ["At Np the calculation gives a quadrupole coupling eQVzz of −21.60 mm/s, from Vzz = −11.0 at 41° to its shortest bond (to Br) and η = 0.63, with Vzz in 10²¹ V/m².", "No quadrupole coupling is given as a value, since the f shell may be partly filled, and this calculation can't be relied on for which of its orbitals are filled.", "No hyperfine field is given, since at Np it usually comes mostly from the 5f electrons' orbital moment, which needs spin–orbit coupling.", "The remaining notes are on the crystal's structure and ground state.", "The crystal's relaxation moved far from the starting structure.", "The magnetic order is undecided, since the lowest states are too close to rank with confidence.", "The magnetic order is in doubt, since the runs that ranked the orders may have filled the orbitals differently."]}, "run_times": {"this_property": ["r²SCAN+rVV10 single point with electric field gradients (18 atoms, 75 k-points, spin-polarised, 800 eV cutoff): 11 min on 16 vCPUs (Intel Xeon)."]}}